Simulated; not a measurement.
{"material": "amorphous Hf₀.₇Tm₀.₃O₁.₈₅ on InGaAs₂", "family": "amorphous insulators on silicon, germanium and other cubic channels", "design": {"channel": "InGaAs2", "host": "Hf", "guest": "Tm", "share": 0.3, "nitrogen": 0}, "what": "one cell of amorphous Hf₀.₇Tm₀.₃O₁.₈₅", "formula": "Hf24Tm10O63", "method": "Quenched from the melt with the learned potential PET-MAD, which also gave the vibrations, and relaxed with its cell in r²SCAN (our DFT code). The gap with vibrations is from one snapshot, so its difference from the gap at rest is noisy. A gap is at Γ. It passes over one filled level for every 20 anions, and up to as many empty ones that are spread over fewer than ten atoms. The optical permittivity is from r²SCAN in VASP.", "check_against_measurements": {"summary": "This method failed its check, against internal photoemission from one group on 12 channels and photoemission from seven groups on silicon. Between channels, a change in the insulator's conduction edge over the channel's valence edge was 0.68 eV off (root mean square), where 0.5 was allowed and predicting no change gives 0.70. A change of insulator was 0.69 eV off for electrons, against 0.64, and 0.87 for holes, against 0.92. Without silica, both were about twice as far off as predicting no change. Against internal photoemission, the conduction edges of insulators other than silica lay 0.5 eV too low on silicon, on average, and 0.5 eV too high on germanium. Barriers for holes were 0.7 eV too high on average, and Al₂O₃'s and HfO₂'s on silicon 0.9 to 2.3 eV too high. Nine of the alloy channels weren't compared, SiGe among them. The channel's gap, which the barrier for electrons subtracts, is unchecked, as are the density, the permittivity and the bonds.", "properties": {}}, "known_limit": "Where our DFT code holds a lanthanide's 4f shell in the core, it uses pslibrary's PAW files with an added f projector. That projector was set by agreement with VASP, so a repeat in VASP isn't wholly independent.", "caveats": ["The learned potential treated Tm as Lu. DFT has Tm with its 4f shell in the core, so the edges leave out any 4f levels.", "By our own rule, a cell is partly crystallised if its cations' strongest Bragg peak is over half a perfect crystal's. Glassy ones have 0.15 to 0.4 of it, and some lie between.", "The hybrid's gaps of these glasses can miss those of real films by about 2 eV either way. Silica's is 9.9 eV against a measured 8.9 (Afanas'ev and Stesmans, 2000)."], "quench_ps": 13.8, "partly_crystallised": false, "density_g_cm3": 8.947, "optical_permittivity_zz": 3.988, "gap_ev": {"r2scan": 4.498, "hse06": 5.56, "dielectric_dependent_pbe0": 6.326, "dielectric_dependent_pbe0_with_vibrations": 5.89}, "cations": {"Hf": {"anions_around": 6.333, "median_bond_angstrom": 2.105}, "Tm": {"anions_around": 6.8, "median_bond_angstrom": 2.276}}, "largest_force_left_ev_angstrom": 0.027, "structure_from_learned_potential": {"lattice_angstrom": [[10.912, 0.0, 0.0], [0.0, 10.912, 0.0], [0.0, 0.0, 10.912]], "sites_fractional": [["Hf", 0.3752, 0.6466, 0.1734], ["O", 0.1803, 0.1089, 0.1771], ["Hf", 0.1021, 0.3643, 0.3422], ["O", 0.9428, 0.9826, 0.3798], ["O", 0.4214, 0.7368, 0.0026], ["O", 0.9717, 0.2567, 0.411], ["Hf", 0.7115, 0.3794, 0.4418], ["Hf", 0.7526, 0.1603, 0.6783], ["Hf", 0.897, 0.8193, 0.4619], ["Hf", 0.122, 0.6196, 0.4287], ["Hf", 0.7873, 0.5897, 0.6342], ["Tm", 0.8712, 0.5792, 0.1835], ["Tm", 0.368, 0.1698, 0.1198], ["O", 0.1186, 0.7937, 0.8372], ["O", 0.047, 0.7718, 0.3621], ["O", 0.4478, 0.297, 0.2503], ["O", 0.7189, 0.5088, 0.3027], ["O", 0.1656, 0.557, 0.8248], ["Hf", 0.2403, 0.1889, 0.8201], ["O", 0.7873, 0.9866, 0.7266], ["O", 0.0208, 0.8852, 0.6153], ["O", 0.2498, 0.5376, 0.3174], ["O", 0.7711, 0.4532, 0.0591], ["O", 0.7395, 0.1736, 0.4901], ["Tm", 0.1378, 0.926, 0.2689], ["O", 0.6746, 0.9555, 0.9997], ["Hf", 0.1203, 0.4635, 0.9977], ["O", 0.1193, 0.8629, 0.093], ["O", 0.0033, 0.5274, 0.3183], ["Tm", 0.6015, 0.4004, 0.1643], ["O", 0.6123, 0.4209, 0.883], ["O", 0.8732, 0.7278, 0.7814], ["O", 0.2404, 0.5985, 0.0488], ["O", 0.1095, 0.4551, 0.529], ["O", 0.739, 0.7479, 0.5438], ["Hf", 0.6994, 0.8469, 0.1506], ["O", 0.9798, 0.3382, 0.9459], ["O", 0.7512, 0.213, 0.8873], ["O", 0.8596, 0.4509, 0.517], ["O", 0.4887, 0.5532, 0.3013], ["Hf", 0.066, 0.1936, 0.0614], ["O", 0.548, 0.7791, 0.2386], ["O", 0.1824, 0.6889, 0.5988], ["O", 0.899, 0.9217, 0.9251], ["Hf", 0.8113, 0.3897, 0.8874], ["O", 0.481, 0.5177, 0.0711], ["O", 0.6372, 0.5393, 0.5286], ["Hf", 0.5568, 0.5986, 0.927], ["O", 0.2567, 0.299, 0.4049], ["O", 0.6751, 0.7229, 0.9936], ["Tm", 0.728, 0.1265, 0.0653], ["O", 0.4885, 0.013, 0.4974], ["O", 0.3446, 0.8141, 0.7239], ["O", 0.0935, 0.103, 0.9027], ["O", 0.7137, 0.017, 0.2441], ["O", 0.7101, 0.2648, 0.2814], ["O", 0.2263, 0.2911, 0.9868], ["Hf", 0.0364, 0.663, 0.7239], ["O", 0.7762, 0.3467, 0.696], ["O", 0.9342, 0.4983, 0.7474], ["O", 0.9093, 0.1505, 0.153], ["O", 0.3002, 0.7948, 0.2569], ["Hf", 0.9979, 0.7875, 0.9976], ["O", 0.4414, 0.037, 0.2465], ["Hf", 0.6292, 0.6667, 0.3848], ["Hf", 0.5282, 0.2559, 0.8646], ["Tm", 0.273, 0.4557, 0.6875], ["O", 0.4066, 0.5894, 0.8055], ["Hf", 0.2051, 0.8797, 0.6125], ["Tm", 0.4968, 0.6786, 0.6485], ["O", 0.5379, 0.322, 0.4715], ["Hf", 0.2881, 0.7071, 0.8844], ["O", 0.3786, 0.3189, 0.7757], ["Hf", 0.9773, 0.3476, 0.6254], ["O", 0.1393, 0.3107, 0.7188], ["Hf", 0.73, 0.8427, 0.8454], ["O", 0.5726, 0.15, 0.7223], ["O", 0.0888, 0.3628, 0.1584], ["Hf", 0.853, 0.1321, 0.3334], ["O", 0.3953, 0.1194, 0.9083], ["O", 0.9921, 0.594, 0.02], ["O", 0.6566, 0.6254, 0.7635], ["O", 0.2487, 0.0413, 0.6978], ["O", 0.955, 0.6594, 0.5524], ["O", 0.5752, 0.8523, 0.7506], ["Tm", 0.4595, 0.994, 0.6942], ["O", 0.2541, 0.9237, 0.4463], ["O", 0.7783, 0.7569, 0.3198], ["O", 0.9415, 0.1702, 0.67], ["Hf", 0.3925, 0.4205, 0.3991], ["Tm", 0.5507, 0.1528, 0.3684], ["Hf", 0.4229, 0.893, 0.3622], ["O", 0.386, 0.5235, 0.552], ["O", 0.4909, 0.7583, 0.4719], ["O", 0.5604, 0.2296, 0.0505], ["O", 0.8662, 0.7722, 0.1226], ["Tm", 0.9815, 0.0037, 0.7702]]}, "structure_after_r2scan": {"lattice_angstrom": [[11.165, 0.032, -0.107], [0.032, 10.828, -0.104], [-0.107, -0.104, 10.719]], "sites_fractional": [["Hf", 0.3741, 0.6457, 0.1716], ["O", 0.1814, 0.1128, 0.1813], ["Hf", 0.108, 0.3592, 0.3458], ["O", 0.9421, 0.9836, 0.3817], ["O", 0.4182, 0.7392, 0.0057], ["O", 0.9801, 0.2549, 0.4205], ["Hf", 0.7082, 0.3807, 0.446], ["Hf", 0.7511, 0.1606, 0.6839], ["Hf", 0.899, 0.8195, 0.4611], ["Hf", 0.119, 0.6191, 0.4241], ["Hf", 0.7901, 0.5928, 0.6364], ["Tm", 0.8686, 0.582, 0.1864], ["Tm", 0.3679, 0.1645, 0.1156], ["O", 0.1171, 0.7929, 0.8385], ["O", 0.0454, 0.7722, 0.3576], ["O", 0.448, 0.2946, 0.2457], ["O", 0.7152, 0.5106, 0.3034], ["O", 0.1659, 0.5542, 0.8238], ["Hf", 0.2351, 0.1891, 0.8172], ["O", 0.7851, 0.9827, 0.7225], ["O", 0.0242, 0.8837, 0.613], ["O", 0.248, 0.5333, 0.32], ["O", 0.77, 0.4523, 0.0594], ["O", 0.742, 0.1768, 0.4903], ["Tm", 0.1399, 0.9293, 0.2747], ["O", 0.678, 0.9567, 0.9978], ["Hf", 0.1191, 0.4635, 0.9968], ["O", 0.116, 0.8667, 0.0956], ["O", 0.0032, 0.522, 0.3165], ["Tm", 0.5999, 0.4014, 0.1634], ["O", 0.6117, 0.4212, 0.8792], ["O", 0.8762, 0.7287, 0.781], ["O", 0.2406, 0.5974, 0.0493], ["O", 0.107, 0.4551, 0.5284], ["O", 0.7436, 0.7504, 0.5425], ["Hf", 0.7003, 0.8476, 0.1515], ["O", 0.9807, 0.3395, 0.9453], ["O", 0.7655, 0.2116, 0.8871], ["O", 0.8577, 0.4517, 0.5152], ["O", 0.488, 0.5527, 0.2999], ["Hf", 0.0654, 0.1934, 0.0627], ["O", 0.5519, 0.7839, 0.2427], ["O", 0.1819, 0.6829, 0.6007], ["O", 0.8977, 0.9241, 0.927], ["Hf", 0.8137, 0.39, 0.8864], ["O", 0.4788, 0.5162, 0.066], ["O", 0.6368, 0.5435, 0.5329], ["Hf", 0.5547, 0.5992, 0.9263], ["O", 0.261, 0.2997, 0.4149], ["O", 0.6706, 0.7224, 0.9997], ["Tm", 0.7301, 0.1306, 0.0655], ["O", 0.4906, 0.0158, 0.498], ["O", 0.3434, 0.8146, 0.7283], ["O", 0.0943, 0.1021, 0.9002], ["O", 0.7157, 0.0208, 0.2474], ["O", 0.7124, 0.266, 0.2782], ["O", 0.2244, 0.289, 0.9876], ["Hf", 0.0365, 0.6601, 0.7233], ["O", 0.7688, 0.3511, 0.693], ["O", 0.9349, 0.4974, 0.7464], ["O", 0.9122, 0.1534, 0.1553], ["O", 0.3007, 0.795, 0.2554], ["Hf", 0.9953, 0.789, 0.9993], ["O", 0.4426, 0.0337, 0.2438], ["Hf", 0.631, 0.6691, 0.3844], ["Hf", 0.518, 0.2625, 0.8605], ["Tm", 0.2653, 0.4557, 0.6774], ["O", 0.4055, 0.5891, 0.8048], ["Hf", 0.2051, 0.8767, 0.6156], ["Tm", 0.4982, 0.6717, 0.647], ["O", 0.5398, 0.3218, 0.4688], ["Hf", 0.2874, 0.7067, 0.8838], ["O", 0.3695, 0.32, 0.7732], ["Hf", 0.976, 0.343, 0.6194], ["O", 0.1356, 0.3081, 0.7137], ["Hf", 0.7281, 0.841, 0.8427], ["O", 0.5743, 0.1515, 0.7263], ["O", 0.0926, 0.3623, 0.1594], ["Hf", 0.8559, 0.1348, 0.3361], ["O", 0.3931, 0.1183, 0.9014], ["O", 0.9933, 0.5941, 0.0233], ["O", 0.6618, 0.6329, 0.7679], ["O", 0.2494, 0.041, 0.6949], ["O", 0.9553, 0.6595, 0.5496], ["O", 0.5725, 0.8538, 0.7526], ["Tm", 0.4558, 0.9962, 0.7003], ["O", 0.2582, 0.9196, 0.4505], ["O", 0.7797, 0.7517, 0.3164], ["O", 0.9349, 0.1706, 0.6742], ["Hf", 0.3948, 0.4183, 0.3958], ["Tm", 0.5578, 0.148, 0.3648], ["Hf", 0.4239, 0.8922, 0.3637], ["O", 0.3898, 0.5213, 0.5526], ["O", 0.4933, 0.759, 0.4739], ["O", 0.5611, 0.229, 0.0452], ["O", 0.8654, 0.7762, 0.1204], ["Tm", 0.9772, 0.0008, 0.7704]]}, "run_times": ["r²SCAN and HSE06 on the channel's crystal in our DFT code (8 atoms): 279 s on 16 vCPUs (AMD EPYC).", "melt, quench and vibrations of the glass with PET-MAD, 6 runs (97 atoms): 1,733 to 1,949 s each on 4 vCPUs (AMD EPYC).", "r²SCAN relaxation of the glass in our DFT code, 6 runs (97 atoms): 218 to 363 s each on 16 vCPUs (Intel Xeon).", "levels of the glass in our DFT code, once with HSE06 and twice with dielectric-dependent PBE0, 6 runs (97 atoms): 447 to 944 s each on 16 vCPUs (AMD EPYC, Intel Xeon).", "melt and quench of the insulator on the channel with PET-MAD, 10 runs (234 atoms): 416 to 1,401 s each on 16 vCPUs (AMD EPYC, Intel Xeon).", "r²SCAN relaxation of the stack in our DFT code, 10 runs (234 atoms): 412 to 1,398 s each on 16 vCPUs (Intel Xeon)."]}